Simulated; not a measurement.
{"formula": "Na3WN3", "space_group": "Cc", "property": "refractive index and optical absorption", "method": {"name": "r²SCAN by independent particles, moved to HSE06's gap, without excitons, local fields, phonons or spin–orbit coupling", "program": "dft", "known_error": "In our tests on 54 crystals with direct gaps over 1.2 eV, it missed the refractive index measured below the gap by 3% on average, while Abbe numbers were about a quarter too high, and absorption near the edge was often only half the measured."}, "notes": ["If p, d or f levels of W form a band edge, spin–orbit coupling mixes them, which can brighten a weak or forbidden transition, though not one that parity forbids, and can shrink the spread between polarisations.", "The onsets share the error of HSE06's gap. In our tests on 150 semiconductors to which it gave 1 to 4 eV, HSE06 missed the measured gap by 0.3 eV on average, and was up to about 1 eV too narrow in ionic ones.", "The remaining notes are on the crystal's structure and ground state.", "The gap in r²SCAN is typically 20 to 30% too narrow, by our tests."], "values": {"refractive_index_at_long_wavelengths": 2.14, "electronic_permittivity": 4.57, "refractive_index_at_589_nm": 2.25, "refractive_index_at_589_nm_by_polarisation": {"at 8° from c": 2.23, "along b": 2.26, "nearly perpendicular to the bc plane": 2.27}, "birefringence_at_long_wavelengths": 0.03, "birefringence_at_589_nm": 0.033, "abbe_number": 12, "onset_of_direct_absorption_at_1_per_μm_eV": 3.18, "onset_above_band_gap_eV": 0.33, "onset_of_direct_absorption_at_10_per_μm_eV": 3.73, "direct_absorption_at_589_nm_per_μm": 0, "efficiency_of_an_ideal_solar_cell_0.5_μm_thick_by_direct_absorption_percent": 3.4}, "structure": {"cell": {"a": 13.655, "b": 11.001, "c": 6.361, "beta": 117.06}, "sites": [["Na", "4a", 0, 0.0219, 0], ["Na", "4a", 0.0185, 0.4859, 0.4373], ["Na", "4a", 0.1322, 0.2894, 0.8983], ["Na", "4a", 0.2524, 0.0359, 0.9682], ["Na", "4a", 0.2607, 0.4822, 0.6758], ["Na", "4a", 0.3719, 0.2354, 0.3972], ["W", "4a", 0.1368, 0.2375, 0.3721], ["W", "4a", 0.3891, 0.2598, 0.9407], ["N", "4a", 0.1416, 0.392, 0.2753], ["N", "4a", 0.1748, 0.1337, 0.1984], ["N", "4a", 0.2423, 0.2225, 0.6985], ["N", "4a", 0.3806, 0.3892, 0.1085], ["N", "4a", 0.4372, 0.1301, 0.138], ["N", "4a", 0.4879, 0.3026, 0.8121]], "relaxed_in": "r²SCAN", "starting_structure": "a measured one from the Crystallography Open Database"}, "ground_state": {"method": "r²SCAN", "program": "dft", "energy_above_hull_meV_per_atom": 0, "magnetic_order": "none"}, "notes_on_the_results": {"notes": ["Every transition is moved up by 0.67 eV, which makes the least direct gap 2.85 eV, as in HSE06. That is also its band gap.", "The transition across r²SCAN's least direct gap, at Γ, is weak: its Kane energy 2|p|²/m is 0.02 eV, as a mean over polarisations. The first transition at that point whose mean Kane energy is 1 eV or more lies 1.63 eV higher.", "Direct absorption that is under 1 per μm, but can still matter in a thick piece, begins at the least direct gap of 2.85 eV.", "Some polarisation reaches 1 per μm at 3.03 eV, and at 3.36 eV all of them do, a spread of 0.32 eV. The first polarisation lies nearly perpendicular to the bc plane and the last at 4° from c, 87° apart.", "Up to 10 eV, the mean ε₂, smoothed, has peaks of 6.4 at 5.0 eV and 5.2 at 8.5 eV.", "Sunlight (AM1.5G) offers 2.8 mA/cm² above the band gap of 2.85 eV, of which a film 500 nm thick on a mirror, with no reflection at its front, absorbs 1.4. With only the radiative loss of a perfect absorber with that gap, a film's efficiency would be 3.4%."]}, "run_times": {"this_property": ["HSE06 single point with band energies (28 atoms, 24 k-points, bands at 3 k-points): 70 s on 16 vCPUs (AMD EPYC).", "r²SCAN single point with independent-particle optics, 2 runs (28 atoms, 45 k-points): 31 s (1 k-point for the optics, 61 empty bands) and 5.2 min (109 empty bands) on 16 vCPUs (AMD EPYC).", "Together these used 1.8 vCPU-hours."]}}